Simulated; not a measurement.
{"material": "amorphous SiO₂/largely crystalline HfO₂ with an oxide layer of 50% La and 50% Na, at 10.9×10¹⁴ cations/cm²", "family": "thinner and thicker dipole layers between amorphous silica and largely crystalline hafnia", "design": {"dopant": "Na", "codopant": "La", "share": 50, "cations": 12}, "added_cations_1e14_per_cm2": {"La": 5.44, "Na": 5.44}, "method": "Learned potentials made this structure. NEP89 quenched the two films, and PET-MAD relaxed them, and then, with every mass set to 25 u, melted the middle of the stack at 5000 K, held it at 3200 K for 4.5 ps, cooled it to 1400 K in 9 ps and then to 100 K, and relaxed it. r²SCAN at 500 eV (PAW, Γ point, dipole correction) then relaxed it for up to 12 steps, towards 0.12 eV/Å. Atoms tagged 0 stayed where the potentials put them, and those tagged 2 moved as one body. The undoped stacks' and crystalline oxides' values were calculated beforehand in the DFT code, with the same PAW files. A threshold shift is the vacuum step of a blank, which is the same stack with a layer of HfO₂, less this stack's. The blank's layer has as many cations as this one. What HSE06 adds to the blank is taken from a blank with eight. No cell was tested for whether bonds still join the silica to the hafnia.", "check_against_measurements": "At this dose the method failed its check. With La, Al and Y, mean shifts from the blank were 0.37 V off, where predicting no shift gives 0.29, though the three came out in the measured order. From the stack with no layer, which wasn't the check's zero, they were 0.20 V off. The measured values were interpolated or scaled from other doses, and the other elements and quantities are unchecked at this one. Measured with La alone, in other stacks: −55 mV for each 10¹⁴/cm² (Suarez-Segovia et al., IEEE Electron Device Letters), and −0.35 V from a cap of unknown dose (Sato et al., VLSI Symposium 2008). No measured shift was compared for Na.", "limits": "There is no silicon channel, gate metal or fixed charge, and the layer was put at the interface by hand. The potentials have no explicit long-range electrostatics. PET-MAD's energies favour large dipoles more than r²SCAN's do, so it probably exaggerates differences between layers. The slab's free faces can set its gap. The melt's height is fixed by an assumed volume for each oxide, which the added thickness mostly repeats.", "note": "This is one small glass. Its step scatters from glass to glass by 0.6 to 1.2 V, depending on the layer, so only the mean of many is a prediction. A state's shares are as the DFT code divides it among the atoms, and another division would give other shares.", "zero_of_the_shifts": "The blank only adds HfO₂ to HfO₂, which should shift nothing, yet its vacuum step lies 0.41 ± 0.05 V from that of the stack with no layer, for an unknown cause. So the zero of these shifts is unsure by about that much, and those from the blank were mostly more negative than the measured ones.", "threshold_shift_of_all_cells_V": {"mean": -1.613, "standard_error": 0.081, "cells": 126, "mean_from_the_stack_with_no_layer": -1.198}, "r2SCAN": {"vacuum_step_hafnia_less_silica_eV": -1.436, "slab_gap_eV": 3.747, "highest_filled_state_shares": {"O": 0.93, "Si": 0.04, "Hf": 0.0, "Na": 0.02, "La": 0.01}, "lowest_empty_state_shares": {"O": 0.4, "Si": 0.0, "Hf": 0.6, "Na": 0.0, "La": 0.0}, "threshold_shift_V": 0.184, "largest_force_left_eV_per_angstrom": 0.064, "dopants": {"La": {"effective_coordination_number": 5.39, "oxygen_bond_angstrom": 2.409, "share_of_its_oxygens_on_Si": 0.46, "share_of_its_oxygens_on_Hf": 0.57}, "Na": {"effective_coordination_number": 4.03, "oxygen_bond_angstrom": 2.361, "share_of_its_oxygens_on_Si": 0.62, "share_of_its_oxygens_on_Hf": 0.43}}, "Si_O_Si_bridges": 40, "oxygens_on_one_Si": 16, "O_O_bonds": 0}, "structure_from_the_learned_potentials": {"cell_angstrom": [10.5, 10.5, 30.0], "elements": "O O O O Si O O Si Si Si O O Si O O O O Si Si O O O O O Si Si O Si O O O O O Si Si Si O Si Si Si Si O O O O O O Si O O O O O O O O O O Si Si Si O O Si O O Si O O O Si O O O Hf O O Hf O O O Hf O O Hf O Hf Hf O O O O Hf Hf Hf O O O Hf Hf O O O O O O O Hf Hf Hf Hf O O Hf Hf O O O O Hf O O Hf Hf O Hf O Hf O O O Hf O O O O O O Hf O O O O O Na Na O O Na Na O O La La O O O Na Na O La La O O O La La O", "tags": "010010111110011101101110100110101000000001110010011010100001000001101110212112121222212221121112211222222211111112221111121121121212121222221211111111111111111111111111", "positions_angstrom": [[6.782, 2.084, 7.543], [8.548, 5.426, 10.179], [2.41, 1.189, 8.34], [6.141, 0.869, 5.303], [2.872, 4.076, 13.346], [6.708, 7.78, 6.571], [7.723, 1.414, 12.545], [9.15, 1.055, 11.95], [10.176, 5.329, 9.81], [9.61, 9.251, 16.098], [0.248, 7.937, 13.341], [4.824, 8.987, 5.424], [7.979, 6.825, 6.99], [5.382, 2.843, 11.825], [4.71, 5.833, 10.211], [10.358, 6.927, 10.207], [10.348, 5.186, 8.225], [2.368, 0.6, 9.821], [8.671, 7.186, 9.946], [9.706, 1.882, 7.945], [1.197, 1.497, 10.497], [9.464, 10.315, 17.344], [3.962, 3.424, 14.356], [5.014, 4.557, 7.74], [4.777, 2.18, 10.521], [10.426, 5.354, 6.609], [1.465, 5.712, 6.158], [0.89, 2.811, 11.385], [2.048, 9.498, 9.495], [2.702, 5.34, 8.435], [2.176, 2.978, 12.346], [10.083, 3.88, 6.053], [10.03, 2.452, 12.206], [9.359, 0.531, 8.78], [7.016, 2.098, 5.93], [4.957, 0.007, 6.031], [5.346, 5.989, 5.481], [6.513, 0.741, 8.4], [1.21, 9.049, 8.063], [5.143, 7.518, 6.091], [9.977, 2.309, 6.399], [7.87, 8.056, 10.954], [9.769, 10.297, 12.738], [0.532, 4.201, 10.596], [9.336, 6.486, 6.114], [7.905, 10.429, 8.418], [3.703, 0.902, 10.686], [2.366, 6.455, 7.308], [0.948, 1.643, 6.064], [4.296, 7.769, 11.958], [6.001, 1.291, 9.823], [7.331, 5.355, 7.179], [1.899, 10.032, 13.043], [8.602, 1.874, 5.59], [4.005, 3.348, 9.664], [1.222, 7.476, 7.854], [6.362, 3.542, 5.53], [3.753, 7.246, 6.954], [2.174, 0.802, 6.744], [4.612, 6.236, 11.844], [5.979, 4.816, 6.46], [10.334, 9.829, 8.339], [5.356, 10.391, 7.629], [4.13, 4.898, 9.056], [1.809, 9.721, 6.716], [3.307, 5.368, 12.48], [8.251, 4.598, 15.537], [3.577, 0.885, 5.924], [9.206, 0.832, 10.348], [1.711, 4.412, 14.462], [0.471, 9.524, 13.534], [8.545, 7.534, 8.309], [7.674, 5.64, 22.87], [7.13, 4.639, 19.455], [2.422, 6.759, 23.167], [1.778, 4.362, 17.867], [9.691, 4.44, 16.313], [9.424, 1.507, 23.168], [9.347, 6.919, 21.017], [7.672, 8.166, 22.678], [0.483, 1.547, 18.955], [4.172, 4.175, 24.267], [4.164, 2.918, 22.684], [5.922, 8.131, 24.63], [2.422, 1.51, 23.168], [6.147, 0.442, 17.072], [5.924, 6.757, 23.162], [4.172, 9.424, 24.265], [2.425, 5.325, 24.697], [7.376, 9.977, 19.716], [9.923, 7.74, 16.604], [0.669, 8.165, 22.681], [7.734, 8.13, 20.484], [3.658, 7.759, 16.85], [4.062, 3.031, 20.566], [5.926, 5.323, 24.691], [0.67, 2.916, 22.686], [4.681, 9.828, 19.448], [5.984, 0.818, 18.933], [5.923, 1.508, 23.167], [9.423, 2.88, 24.639], [2.42, 8.132, 24.636], [5.922, 0.072, 24.694], [2.424, 0.074, 24.695], [4.172, 0.393, 22.875], [7.672, 2.915, 22.683], [8.532, 5.631, 14.295], [2.934, 4.012, 16.229], [7.841, 3.172, 20.516], [0.682, 2.761, 20.574], [4.032, 8.304, 20.52], [2.507, 6.881, 21.069], [5.264, 0.114, 14.005], [0.672, 9.421, 24.266], [7.673, 9.42, 24.264], [9.423, 0.07, 24.695], [2.476, 1.678, 21.008], [2.185, 9.254, 20.058], [3.877, 7.131, 18.777], [9.232, 0.448, 19.225], [9.691, 4.04, 20.098], [7.673, 0.391, 22.877], [2.52, 5.539, 19.283], [5.86, 5.666, 18.175], [9.422, 8.129, 24.633], [0.704, 8.001, 20.561], [9.729, 9.278, 20.164], [7.674, 4.174, 24.263], [7.817, 1.934, 18.93], [9.422, 5.323, 24.693], [5.953, 2.092, 20.94], [0.673, 4.172, 24.27], [4.292, 2.005, 18.877], [5.922, 2.883, 24.635], [2.179, 4.139, 20.638], [0.673, 0.389, 22.876], [0.675, 5.638, 22.877], [2.421, 2.882, 24.64], [9.425, 6.757, 23.164], [4.164, 8.168, 22.681], [9.4, 1.637, 21.063], [4.172, 5.642, 22.876], [5.868, 7.405, 20.998], [0.862, 6.733, 19.036], [5.592, 5.593, 14.944], [0.21, 2.501, 16.845], [7.439, 7.184, 18.766], [5.481, 7.215, 16.634], [7.004, 8.726, 17.093], [2.105, 8.094, 11.529], [8.246, 9.298, 15.231], [7.324, 5.205, 16.758], [7.326, 3.902, 12.406], [3.27, 0.706, 14.513], [7.56, 3.305, 14.831], [4.641, 4.615, 16.983], [2.587, 6.371, 16.035], [5.689, 9.495, 11.726], [8.267, 7.783, 13.189], [2.5, 2.063, 16.419], [9.291, 5.705, 18.407], [7.071, 0.866, 14.918], [5.916, 5.677, 12.635], [4.469, 4.782, 19.652], [0.324, 9.876, 15.152], [2.611, 0.484, 18.364], [0.384, 6.297, 14.959], [3.131, 9.611, 16.503]]}, "structure_after_r2SCAN": {"cell_angstrom": [10.5, 10.5, 30.0], "elements": "O O O O Si O O Si Si Si O O Si O O O O Si Si O O O O O Si Si O Si O O O O O Si Si Si O Si Si Si Si O O O O O O Si O O O O O O O O O O Si Si Si O O Si O O Si O O O Si O O O Hf O O Hf O O O Hf O O Hf O Hf Hf O O O O Hf Hf Hf O O O Hf Hf O O O O O O O Hf Hf Hf Hf O O Hf Hf O O O O Hf O O Hf Hf O Hf O Hf O O O Hf O O O O O O Hf O O O O O Na Na O O Na Na O O La La O O O Na Na O La La O O O La La O", "tags": "010010111110011101101110100110101000000001110010011010100001000001101110212112121222212221121112211222222211111112221111121121121212121222221211111111111111111111111111", "positions_angstrom": [[6.782, 2.084, 7.543], [8.54, 5.426, 10.162], [2.41, 1.189, 8.34], [6.141, 0.869, 5.303], [2.802, 4.224, 13.189], [6.708, 7.78, 6.571], [7.675, 1.686, 12.406], [9.089, 1.198, 11.894], [10.172, 5.335, 9.802], [9.443, 9.38, 15.89], [0.121, 8.025, 13.114], [4.824, 8.987, 5.424], [7.979, 6.825, 6.99], [5.316, 2.923, 11.79], [4.758, 5.876, 10.14], [10.345, 6.93, 10.202], [10.348, 5.186, 8.225], [2.357, 0.594, 9.818], [8.66, 7.19, 9.938], [9.706, 1.882, 7.945], [1.182, 1.507, 10.452], [9.331, 10.463, 17.115], [3.919, 3.723, 14.239], [5.014, 4.557, 7.74], [4.75, 2.204, 10.504], [10.426, 5.354, 6.609], [1.465, 5.712, 6.158], [0.91, 2.817, 11.344], [2.045, 9.496, 9.486], [2.702, 5.34, 8.435], [2.229, 2.989, 12.268], [10.083, 3.88, 6.053], [10.098, 2.473, 12.232], [9.359, 0.531, 8.78], [7.016, 2.098, 5.93], [4.957, 0.007, 6.031], [5.346, 5.989, 5.481], [6.513, 0.741, 8.4], [1.21, 9.049, 8.063], [5.143, 7.518, 6.091], [9.977, 2.309, 6.399], [7.823, 8.047, 10.917], [9.535, 10.364, 12.666], [0.539, 4.219, 10.585], [9.336, 6.486, 6.114], [7.905, 10.429, 8.418], [3.688, 0.912, 10.685], [2.366, 6.455, 7.308], [0.948, 1.643, 6.064], [4.095, 7.887, 11.76], [5.97, 1.306, 9.81], [7.331, 5.355, 7.179], [1.707, 10.157, 12.808], [8.602, 1.874, 5.59], [3.968, 3.355, 9.64], [1.222, 7.476, 7.854], [6.362, 3.542, 5.53], [3.753, 7.246, 6.954], [2.174, 0.802, 6.744], [4.497, 6.373, 11.723], [5.979, 4.816, 6.46], [10.334, 9.829, 8.339], [5.356, 10.391, 7.629], [4.13, 4.898, 9.056], [1.809, 9.721, 6.716], [3.162, 5.48, 12.25], [8.082, 4.763, 15.346], [3.577, 0.885, 5.924], [9.187, 0.939, 10.311], [1.572, 4.518, 14.241], [0.31, 9.607, 13.347], [8.545, 7.534, 8.309], [7.524, 5.944, 22.565], [6.978, 4.911, 19.195], [2.272, 7.063, 22.862], [1.609, 4.54, 17.667], [9.524, 4.615, 16.109], [9.274, 1.811, 22.863], [9.194, 7.194, 20.709], [7.521, 8.47, 22.373], [0.333, 1.798, 18.655], [4.022, 4.479, 23.962], [4.013, 3.222, 22.379], [5.772, 8.435, 24.325], [2.271, 1.814, 22.863], [5.941, 0.69, 16.802], [5.774, 7.061, 22.857], [4.021, 9.728, 23.96], [2.274, 5.629, 24.392], [7.224, 10.251, 19.409], [9.732, 7.856, 16.371], [0.519, 8.469, 22.376], [7.589, 8.42, 20.188], [3.509, 7.952, 16.522], [3.91, 3.311, 20.272], [5.775, 5.627, 24.385], [0.52, 3.22, 22.381], [4.534, 10.132, 19.209], [5.835, 1.11, 18.653], [5.773, 1.812, 22.862], [9.273, 3.184, 24.333], [2.27, 8.436, 24.331], [5.772, 0.376, 24.388], [2.273, 0.378, 24.389], [4.021, 0.697, 22.57], [7.522, 3.219, 22.378], [8.39, 5.73, 14.054], [2.786, 4.196, 16.045], [7.704, 3.438, 20.217], [0.542, 3.042, 20.25], [3.885, 8.58, 20.216], [2.355, 7.158, 20.774], [5.09, 0.258, 13.725], [0.522, 9.725, 23.96], [7.523, 9.724, 23.958], [9.273, 0.374, 24.39], [2.324, 1.958, 20.705], [2.033, 9.51, 19.753], [3.736, 7.407, 18.473], [9.083, 0.711, 18.944], [9.539, 4.308, 19.815], [7.523, 0.695, 22.571], [2.376, 5.804, 19.003], [5.704, 5.942, 17.956], [9.271, 8.433, 24.328], [0.553, 8.272, 20.257], [9.568, 9.562, 19.923], [7.524, 4.478, 23.958], [7.675, 2.207, 18.63], [9.271, 5.627, 24.387], [5.804, 2.371, 20.652], [0.523, 4.476, 23.965], [4.142, 2.301, 18.581], [5.771, 3.187, 24.33], [2.031, 4.427, 20.376], [0.523, 0.693, 22.57], [0.524, 5.942, 22.572], [2.271, 3.186, 24.335], [9.274, 7.06, 22.858], [4.014, 8.472, 22.376], [9.263, 1.912, 20.766], [4.021, 5.946, 22.57], [5.719, 7.679, 20.705], [0.726, 6.999, 18.744], [5.389, 5.648, 14.807], [0.06, 2.684, 16.513], [7.269, 7.469, 18.486], [5.329, 7.433, 16.325], [6.772, 8.992, 16.86], [1.876, 8.065, 11.418], [8.073, 9.468, 15.038], [7.152, 5.431, 16.517], [7.221, 4.134, 12.264], [3.089, 0.861, 14.252], [7.375, 3.463, 14.684], [4.449, 4.862, 16.833], [2.415, 6.524, 15.795], [5.364, 9.679, 11.613], [7.976, 7.906, 13.14], [2.336, 2.244, 16.144], [9.13, 5.979, 18.14], [6.89, 1.033, 14.66], [5.77, 5.879, 12.586], [4.327, 5.091, 19.446], [0.202, 9.936, 14.966], [2.473, 0.727, 18.088], [0.223, 6.405, 14.714], [2.995, 9.812, 16.228]]}, "run_times": ["melt and quench of 2 cells with the learned potential PET-MAD, 64 runs (168 atoms): 3,001 to 10,819 s each on 4 vCPUs (AMD EPYC, Intel Xeon).", "r²SCAN relaxation, 126 runs (168 atoms): 140 to 1,086 s each on 16 vCPUs (AMD EPYC, Intel Xeon).", "HSE06 single point, 4 runs (168 atoms): 629 to 934 s each on 16 vCPUs (AMD EPYC, Intel Xeon)."]}